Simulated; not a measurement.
{"formula": "AmMo2O7F", "space_group": "P2/c", "property": "Bader charges", "method": {"name": "r²SCAN, with Bader's analysis of the density", "program": "our DFT code", "known_error": "In our tests on over 100 crystals, our DFT code's and VASP's mean charges of an element differed by 0.01 e in the median, and by about 0.3 e at most, in perchlorates, where our DFT code's match a calculation with all the electrons."}, "notes": ["Sites are numbered by element in the order of the structure's list, and are given only where an element's atoms differ by 0.05 e or more.", "A Bader charge is not an oxidation state: in a salt it's usually smaller, and in an alloy it also counts how the atoms share the space.", "Our own script averages the atoms' charges, and gives any maximum of the density on a bond between two like atoms of a non-metal or metalloid to those atoms.", "The values leave out spin–orbit coupling.", "The remaining notes are on the crystal's structure and ground state.", "Nearly all the compounds of Am from which the hull is built are copies of like elements' compounds, so a missing competing phase is likelier than usual.", "A partly filled 5f shell has several states in r²SCAN, and a calculation can end in one that is up to 0.1 eV per atom above the lowest, with another gap and another ranking of the magnetic orders. In our tests against measurement, r²SCAN bound trivalent americium too weakly, by about 0.8 eV for each Am atom, and tetravalent by 0.4. So it can make americium divalent where it really isn't.", "The ground state's moments on americium are the spins alone, without the orbital moments that spin–orbit coupling brings. In trivalent americium, the usual kind, the orbital moment cancels the spin, so americium may really have no moment.", "r²SCAN puts the filled 5f levels of americium too high and the empty ones too low, so the real gap may be much wider than r²SCAN's, as it was by 1.5 to 2 eV in our tests of three dioxides.", "r²SCAN can choose the wrong magnetic order, or give one to a crystal that really has none."], "caution": "The crystal's structure or ground state is in some doubt; see the notes after the results.", "values": {"mean_charges_e": {"Am": 2.32, "Mo": 2.79, "O": -1.02, "F": -0.75}, "charges_of_unlike_sites_e": {"O1": -1.16, "O2": -1.14, "O3": -0.98, "O4": -0.87}, "mean_basin_volumes_Å3": {"Am": 17.4, "Mo": 9.7, "O": 15.8, "F": 17.2}}, "structure": {"cell": {"a": 4.43, "b": 6.741, "c": 11.436, "beta": 90.67}, "sites": [["Am", "2e", 0, 0.1919, 0.25], ["Mo", "4g", 0.1053, 0.3393, 0.5957], ["O", "2e", 0, 0.5585, 0.25], ["O", "4g", 0.0024, 0.3538, 0.4365], ["O", "4g", 0.021, 0.0922, 0.6267], ["O", "4g", 0.4887, 0.3505, 0.5992], ["F", "2f", 0.5, 0.1951, 0.25]], "relaxed_in": "r²SCAN", "starting_structure": "a guess, made by putting other elements into another crystal's structure, with its cell estimated from like compounds, by learned potentials and a fit to DFT's volumes"}, "ground_state": {"method": "r²SCAN", "program": "our DFT code", "energy_above_hull_meV_per_atom": 19, "magnetic_order": "antiferromagnetic"}, "notes_on_the_results": {"notes": ["The basins leave out 4% of the cell, where the density is under 0.001 electrons per bohr³.", "The remaining notes are on the crystal's structure and ground state.", "The ground state's band edges weren't searched for again with spin–orbit coupling, so its gap with that may be too wide."]}, "run_times": {"this_property": ["Our DFT code, r²SCAN single point with Bader charges (44 atoms, 72 k-points, spin-polarised): 7.2 min on 16 vCPUs (Intel Xeon)."]}}